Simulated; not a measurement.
{"formula": "Sm2InGe2", "space_group": "P4/mbm", "property": "orbital make-up of the electronic states", "method": {"name": "r²SCAN, with Löwdin's projections of the states", "program": "our DFT code", "known_error": "In our tests on 61 crystals, our DFT code and VASP agreed within 0.05 eV on a centre and 1 point on a share nine times in ten, but another choice of orbitals often changes a share by 10 to 60% of itself, and typically moves a centre by 0.1 eV, or by 0.3 for an early metal's d and 0.7 for a metal's p."}, "notes": ["Our DFT code projects the states on free atoms' orbitals, made orthogonal by Löwdin's method, and our own script averages over energy, so counts and shares are approximate.", "A shell's centre is the mean energy of the middle 80% of its filled states, over all its element's atoms, and its marks are the means around their 10% and 90% points. Its count includes its share of the bonds, so a formally empty shell has one too.", "Energies are from the Fermi level, and states are counted down to −17 eV. A shell may have gaps between its marks, so its centre is a mean and needn't be a level. Weight in a distant band can pull a mark far out, and the centre too.", "Densities of states are of both spins, and are converged to about 5%, except beside narrow peaks and in dips. Those at the Fermi level are averaged over about 0.1 eV, so beside a steep edge they take in its tail.", "The rest of the states lies in shells that aren't named, such as most elements' outer s, or in no orbital, as between the atoms. Most metals' empty p shells aren't projected on, so their neighbours' counts and shares take in part of that weight.", "The d shell of Sm is wide enough to take in part of the neighbours' states, so its weight in the filled states and at the Fermi level can be too high.", "These states are calculated without spin–orbit coupling, which would split In 5p.", "The remaining notes are on the crystal's structure and ground state.", "Sm is calculated as trivalent, with its 4f electrons held in the core, so their moment and levels are left out. Its PAW file is pslibrary's, regenerated with an added f projector that was set by agreement with VASP."], "values": {"filled_shells": {"Sm 5d": {"electrons_per_atom": 2.2, "centre_eV": -2.43, "lower_mark_eV": -7.4, "upper_mark_eV": -0.5}, "In 5s": {"electrons_per_atom": 1.2, "centre_eV": -5.61, "lower_mark_eV": -8.7, "upper_mark_eV": -1.0}, "In 5p": {"electrons_per_atom": 1.9, "centre_eV": -3.04, "lower_mark_eV": -8.3, "upper_mark_eV": -1.0}, "Ge 4s": {"electrons_per_atom": 1.3, "centre_eV": -8.79, "lower_mark_eV": -10.5, "upper_mark_eV": -4.4}, "Ge 4p": {"electrons_per_atom": 2.9, "centre_eV": -2.86, "lower_mark_eV": -6.4, "upper_mark_eV": -1.1}}, "states_at_the_fermi_level_per_eV_per_atom": 0.42, "mean_states_per_eV_per_atom_in_ranges_from_the_fermi_level": {"−1.5 to 0 eV": 0.41, "−0.3 to 0 eV": 0.46, "0 to 0.3 eV": 0.36, "0 to 1.5 eV": 0.57}, "shares_at_the_fermi_level_percent": {"Sm 5d": 49, "Ge 4p": 19, "In 5s": 12, "In 5p": 10, "Ge 4s": 6, "the rest": 4}, "states_at_the_fermi_level_per_eV_per_atom_of_its_element": {"Sm 5d": 0.51, "In 5s": 0.25, "In 5p": 0.21, "Ge 4s": 0.059, "Ge 4p": 0.2}}, "structure": {"cell": {"a": 7.458, "c": 4.288}, "sites": [["Sm", "4g", 0.1795, 0.6795, 0], ["In", "2b", 0, 0, 0.5], ["Ge", "4h", 0.3811, 0.8811, 0.5]], "relaxed_in": "r²SCAN", "starting_structure": "a measured one from the Crystallography Open Database"}, "ground_state": {"method": "r²SCAN", "program": "our DFT code", "energy_above_hull_meV_per_atom": 0, "magnetic_order_without_4f_moments": "none"}, "notes_on_the_results": {"notes": ["Within 1.5 eV of the Fermi level the density of states, per eV and atom and averaged over about 0.1 eV, is highest (0.95) at +1.30 eV. Within 1.5 eV of the Fermi level it is lowest (0.20) at −0.65 eV."]}, "run_times": {"this_property": ["Our DFT code, r²SCAN single point with density of states (10 atoms, 200 k-points, 1,215-point k-mesh for the density of states): 15 s on 16 vCPUs (AMD EPYC)."]}}